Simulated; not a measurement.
{"formula": "Ni4O(PO4)2", "space_group": "P-1", "property": "magnetic ground state among collinear orders", "method": {"name": "r²SCAN+U (U = 2.4 eV on Ni)", "program": "dft", "known_error": "On oxides and halides with a U in our tests, it told rightly whether a magnet has a net moment or is an antiferromagnet in 158 of 184, missed measured ordered moments by 0.3 μB on average, and gave an order to 10 of 11 that really have none. Its competing phases and elements may have used any of our builds. Put on one zero, their energies agreed within 0.13 meV per atom in nine of ten, but about one magnetic run in fifty ended in another state."}, "notes": ["The moments are spins alone, and a site's is that within a sphere whose radius is about 0.4 of its atom's shortest bond.", "A label such as Ni1 counts that element's sites, in the structure's order.", "In our tests on oxides of divalent Mn or Ni, the gap in r²SCAN with a U was mostly too narrow, by up to 1.8 eV."], "caution": "Some of these results are doubtful; see the notes after them.", "values": {"magnetic_order": "antiferromagnetic", "kind_of_order_is_decided_in_this_method": true, "net_moment_μB_per_formula_unit": 0.0, "site_moments_μB": {"Ni1": [1.69, -1.69], "Ni2": [1.71, -1.71], "Ni3": [1.68, -1.68], "Ni4": [1.68, -1.68], "O1": [0.05, -0.05], "O2": [0.04, -0.04], "O3": [0.07, -0.07], "O4": [0.05, -0.05], "O6": [0.06, -0.06], "O9": [0.05, -0.05]}, "list_of_orders": [{"order": "the ground state's order (spins opposed in all of the Ni3–Ni3 pairs at 2.83 Å, none of the Ni2–Ni3 pairs at 2.84 Å, none of the Ni2–Ni2 pairs at 2.88 Å, all of the Ni2–Ni3 pairs at 4.06 Å and all of the Ni1–Ni3 pairs at 4.13 Å)", "energy_meV_per_magnetic_atom": -17.6}, {"order": "spins opposed in none of the Ni3–Ni3 pairs at 2.83 Å, all of the Ni2–Ni3 pairs at 2.84 Å, all of the Ni2–Ni2 pairs at 2.88 Å, all of the Ni2–Ni3 pairs at 4.06 Å and all of the Ni1–Ni3 pairs at 4.13 Å", "energy_meV_per_magnetic_atom": -17.4}, {"order": "spins opposed in none of the Ni3–Ni3 pairs at 2.83 Å, all of the Ni2–Ni3 pairs at 2.84 Å, none of the Ni2–Ni2 pairs at 2.88 Å, all of the Ni2–Ni3 pairs at 4.06 Å and all of the Ni1–Ni3 pairs at 4.13 Å", "energy_meV_per_magnetic_atom": -16.9}, {"order": "parallel spins", "energy_meV_per_magnetic_atom": 0}]}, "structure": {"cell": {"a": 5.963, "b": 7.556, "c": 8.315, "alpha": 99.71, "beta": 110, "gamma": 104.51}, "sites": [["Ni", "2i", 0.0515, 0.3448, 0.2155], ["Ni", "2i", 0.1467, 0.8911, 0.5841], ["Ni", "2i", 0.4253, 0.8813, 0.0998], ["Ni", "2i", 0.4254, 0.6466, 0.7772], ["P", "2i", 0.1086, 0.273, 0.8403], ["P", "2i", 0.4729, 0.2857, 0.5643], ["O", "2i", -0.0026, 0.1058, 0.6723], ["O", "2i", 0.0556, 0.7504, 0.0499], ["O", "2i", 0.1278, 0.4631, 0.7906], ["O", "2i", 0.2922, 0.8587, 0.8346], ["O", "2i", 0.2054, 0.2837, 0.4492], ["O", "2i", 0.374, 0.2773, 0.9585], ["O", "2i", 0.3663, 0.7171, 0.5463], ["O", "2i", 0.3954, 0.53, 0.2774], ["O", "2i", 0.4569, 0.1157, 0.6432]], "relaxed_in": "r²SCAN+U (U = 2.4 eV on Ni)", "starting_structure": "a calculated one from the Materials Project"}, "ground_state": {"method": "r²SCAN+U", "program": "dft", "energy_above_hull_meV_per_atom": 41}, "notes_on_the_results": {"notes": ["By their coarse meshes of k-points, the list's energies can be several meV off.", "The crystal's relaxation moved far from the starting structure.", "Spins are opposed in all of the Ni3–Ni3 pairs at 2.82 Å and in none of the Ni2–Ni3 pairs at 2.84 Å. The pairs that O bridges at over 140° are Ni–O–Ni at 4.06 Å (167°) and 4.12 Å (162°), all opposed.", "This is the lowest state found from 63 collinear starts. The list's distances and energies, per Ni, are from rougher runs with fewer k-points, on the structure relaxed from parallel spins. With the two compared states relaxed and with the full k-points, this state lies 18.0 meV per Ni below parallel spins. The list leaves out further states, from −14.6 up."]}}